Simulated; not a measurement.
{"formula": "YTe3", "space_group": "Cmcm", "property": "relaxed structure and ground state", "method": {"name": "r²SCAN", "program": "VASP 6.6.1", "in_general": "The crystal is relaxed with density functional theory in VASP, a plane-wave PAW code, using r²SCAN, a meta-GGA functional, with spin. DFT starts from a learned potential's guess (PET-MAD or PET-OMat) where that lies near the starting structure, and from the starting structure too where the guess goes far. A few collinear magnetic orders are tried wherever a moment survives, and the relaxation keeps the starting symmetry unless such an order lowers it. All this is at 0 K, for perfectly ordered crystals, without zero-point energy, spin–orbit coupling, a Hubbard U or long-range dispersion forces. VASP gives the energies, forces and stresses, and our own optimiser moves the atoms and the cell, with the stress corrected for the finite cutoff."}, "structure": {"cell": {"a": 4.331, "b": 26.308, "c": 4.334}, "sites": [["Y", "4c", 0, 0.1716, 0.25], ["Te", "4c", 0, 0.2933, 0.25], ["Te", "4c", 0, 0.5752, 0.25], ["Te", "4c", 0, 0.9248, 0.25]], "relaxed_in": "r²SCAN", "starting_structure": "a calculated one from the Materials Project", "before_relaxation": {"space_group": "Cmcm", "cell": {"a": 4.337, "b": 26.363, "c": 4.338}, "sites": [["Y", "4c", 0, 0.1716, 0.25], ["Te", "4c", 0, 0.2932, 0.25], ["Te", "4c", 0, 0.5756, 0.25], ["Te", "4c", 0, 0.9244, 0.25]]}}, "values": {"volume_Å3_per_atom": 30.86, "density_g_per_cm3": 6.34, "formation_energy_eV_per_atom": -1.056, "cohesive_energy_eV_per_atom": 3.79, "band_gap_eV": 0.0, "magnetic_order": "none"}, "notes_on_the_results": {"notes": ["Relaxed YTe₃: space group Cmcm, 8 atoms in the primitive cell, 30.86 Å³ per atom, 6.34 g/cm³", "Neighbours: Y has 9 Te (5 at 3.20 and 4 at 3.34 Å). Te1 has 5 Y at 3.20 Å. Te2 has 4 Te at 3.06 Å and 2 Y at 3.34 Å. Te3 has 4 Te at 3.06 Å and 2 Y at 3.34 Å.", "The strongest bonds, judged by their lengths, form layers, and the shortest contact between those is Te–Te at 4.51 Å.", "Formation energy: −1.056 eV per atom, from hcp Y (space group P6_3/mmc, ferromagnetic in r²SCAN, unlike the real metal; the moments lower it by about 40 meV per atom) and trigonal Te (space group P3_121).", "Magnetism: no moments. No lower state came from starting with parallel spins.", "Band gap (r²SCAN): none, so it is a metal. The density of states at the Fermi level, averaged over about 0.1 eV, is 0.20 per eV per atom."]}, "run_times": {"this_calculation": ["VASP, r²SCAN single point, 3 runs (8 atoms, light settings): from 59 s (96 k-points) to 2.4 min (96 k-points, spin-polarised) on 4 vCPUs (AMD EPYC), summing to 4.8 min.", "The learned potential PET-OMat, finite-difference Hessian to precondition DFT's relaxation, 2 runs (8 atoms): 8 to 10 s each on 4 vCPUs.", "VASP, r²SCAN relaxation, 2 runs (8 atoms): 5.7 min (196 k-points, 5 steps) and 8.0 min (96 k-points, 7 steps) on 16 vCPUs (AMD EPYC).", "VASP, r²SCAN single point with band energies (8 atoms, 196 k-points, bands at 114 k-points): 2.9 min on 16 vCPUs (AMD EPYC).", "Together these used 4.7 vCPU-hours."]}}